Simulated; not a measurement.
{"formula": "RbIn2TiI6", "space_group": "P1", "property": "refractive index and optical absorption", "method": {"name": "r²SCAN+U+rVV10 by independent particles, moved to HSE06's gap, without excitons, local fields, phonons or spin–orbit coupling", "program": "dft", "known_error": "We have no test on magnets, and in our tests on 54 other crystals with direct gaps over 1.2 eV, it missed the refractive index measured below the gap by 3% on average."}, "notes": ["In a magnet one shift for all transitions is crude, and those within an ion's own shell, which colour many such crystals, are missing. If p, d or f levels of I form a band edge, spin–orbit coupling mixes them, which can brighten a weak or forbidden transition, though not one that parity forbids, and can shrink the spread between polarisations.", "Spin–orbit coupling, which is left out, narrows the band gap by an estimated 0.11 eV, and may move the onsets by as much.", "HSE06 can hold up moments and open a false gap in a compound that is really a metal, as many with one d electron or a mixed valence are.", "The onsets share the error of HSE06's gap. In our tests on 44 magnetic insulators of 3d metals, HSE06 missed the measured gap, mostly an edge of absorption, by 0.7 eV on average, and was usually too wide.", "The remaining notes are on the crystal's structure and ground state.", "In our tests on five chlorides and bromides, the gap in r²SCAN with a U was up to 1.5 eV too narrow.", "With spin–orbit coupling a gap in r²SCAN+U+rVV10 is usually too narrow, so it needn't be nearer the real one than the gap without.", "r²SCAN+U+rVV10 can choose the wrong magnetic order, or give one to a crystal that really has none.", "A U can give moments to a compound with one d electron that really has none, as it does the metal SrVO₃, and VO₂, whose ions really pair.", "With a U, an order of the d orbitals can distort a crystal far more than it really does."], "caution": "The crystal's structure or ground state is in some doubt; see the notes after the results.", "values": {"refractive_index_at_long_wavelengths": 2.28, "electronic_permittivity": 5.22, "refractive_index_at_589_nm": 2.38, "refractive_index_at_589_nm_by_polarisation": {"at 32° from a": 2.18, "at 21° from c": 2.34, "at 31° from b": 2.6}, "birefringence_at_long_wavelengths": 0.12, "birefringence_at_589_nm": 0.419, "abbe_number": null, "onset_of_direct_absorption_at_1_per_μm_eV": 1.73, "onset_above_band_gap_eV": 0.04, "onset_of_direct_absorption_at_10_per_μm_eV": 1.92, "direct_absorption_at_589_nm_per_μm": 8.4, "efficiency_of_an_ideal_solar_cell_0.5_μm_thick_by_direct_absorption_percent": 27.6}, "structure": {"cell": {"a": 7.585, "b": 8.292, "c": 8.491, "alpha": 94.67, "beta": 112.37, "gamma": 116.26}, "sites": [["Rb", "1a", 0, 0, 0], ["In", "1a", 0.3821, 0.5749, 0.1699], ["In", "1a", 0.3825, 0.1393, 0.7086], ["Ti", "1a", 0.0049, 0.5372, 0.507], ["I", "1a", 0.1766, 0.3282, 0.4102], ["I", "1a", 0.1997, 0.803, 0.3386], ["I", "1a", 0.4102, 0.7797, 0.8322], ["I", "1a", 0.6068, 0.2976, 0.1865], ["I", "1a", 0.8263, 0.7576, 0.5609], ["I", "1a", 0.8691, 0.3032, 0.7151]], "relaxed_in": "r²SCAN+U+rVV10 (U = 1.4 eV on Ti)", "starting_structure": "a calculated one from the Alexandria database"}, "ground_state": {"method": "r²SCAN+U+rVV10", "program": "dft", "energy_above_hull_meV_per_atom": 87, "magnetic_order": "ferromagnetic", "kind_of_order_is_decided_in_this_method": false}, "notes_on_the_results": {"notes": ["Every transition is moved up by 0.60 eV, which makes the least direct gap 1.72 eV, as in HSE06. The band gap in HSE06 is 1.70 eV, and without a phonon or the flip of a spin nothing is absorbed between the two.", "The transition across r²SCAN+U+rVV10's least direct gap, at Γ, is weak: its Kane energy 2|p|²/m is 0.24 eV, as a mean over polarisations. The first transition at that point whose mean Kane energy is 1 eV or more lies 2.06 eV higher.", "Some polarisation reaches 1 per μm at 1.72 eV, and at 1.82 eV all of them do, a spread of 0.10 eV. The first polarisation lies at 19° from a and the last nearly perpendicular to the ac plane, 84° apart.", "Up to 9 eV, the mean ε₂, smoothed by 0.1 eV, has peaks of 2.3 at 2.0 eV, 1.8 at 3.1 eV, 5.6 at 4.4 eV and 6.2 at 5.3 eV.", "Light of 589 nm lies above the direct gap, so the index there is the real part of a complex one, which we haven't tested and which can change fast with the wavelength. The mean index doesn't rise from 656 nm to 486, where it is 2.68 and 2.56, so it has no Abbe number.", "Sunlight (AM1.5G) offers 22.6 mA/cm² above the band gap of 1.70 eV, of which a film 500 nm thick on a mirror, with no reflection at its front, absorbs 21.5. With only the radiative loss of a perfect absorber with that gap, a film's efficiency would be 27.6%.", "The remaining notes are on the crystal's structure and ground state.", "The crystal's relaxation moved far from the starting structure.", "The crystal's relaxation began in space group R3 with 10 atoms in the primitive cell, and didn't keep that symmetry.", "The magnetic order is undecided, since the lowest states are too close to rank with confidence. The spins lie 7.6 Å or more apart and hardly couple, so they would be paramagnetic at all but the lowest temperatures.", "The gap depends on the order: in r²SCAN+U+rVV10 and on the same k-points, another state, with opposed spins and no net moment, has a gap that is 0.09 eV wider."]}, "run_times": {"this_property": ["HSE06 single point with band energies (10 atoms, 3×3×3 k-mesh, bands at 10 k-points, spin-polarised): 2.2 min on 16 vCPUs (Intel Xeon).", "r²SCAN+U+rVV10 single point with independent-particle optics (10 atoms, 108 k-points, 150 bands, k·p interpolation between the k-points, spin-polarised): 3.0 min on 16 vCPUs (Intel Xeon).", "r²SCAN+U+rVV10 single point with independent-particle optics (10 atoms, 108 k-points, 1 k-point for the optics, 24 empty bands, spin-polarised): 3.8 min on 16 vCPUs (Intel Xeon).", "Together these used 2.4 vCPU-hours."]}}